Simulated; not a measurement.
{"formula": "Sn5O6", "space_group": "P2_1/c", "property": "spin–orbit splittings at the band edges", "method": {"name": "r²SCAN with spin–orbit coupling", "program": "dft", "known_error": "In our tests on 11 semiconductors with no atom heavier than tellurium, r²SCAN's split-off energies were typically 5% under the measured ones (in Carrier and Wei, arXiv:cond-mat/0403409), while its gaps are usually too narrow, and its spin splittings have had only one test against measurement (Sakano et al., arXiv:1205.3005)."}, "notes": ["The bands, and so the gap, were made self-consistent with spin–orbit coupling, with no atom moved.", "The crystal has an inversion, which with time reversal keeps every level twofold, so no band's spins are split.", "Coordinates of k are in the reciprocal axes of the conventional cell.", "The remaining notes are on the crystal's structure and ground state.", "The gap in r²SCAN+rVV10 is typically 20 to 30% too narrow, by our tests."], "values": {"r²SCAN_gap_without_the_coupling_eV": 1.78, "r²SCAN_gap_with_the_coupling_eV": 1.77, "valence_top_at": "near k = (0, 0.19, 0)", "conduction_bottom_at": "near k = (0.5, 0.12, 0)", "valence_spin_splitting_meV": 0, "valence_spin_splitting_coefficient_α_eV_Å": 0, "conduction_spin_splitting_meV": 0, "conduction_spin_splitting_coefficient_α_eV_Å": 0}, "structure": {"cell": {"a": 13.536, "b": 4.845, "c": 5.771, "beta": 91.93}, "sites": [["Sn", "2a", 0, 0, 0], ["Sn", "4e", 0.1954, 0.0015, 0.345], ["Sn", "4e", 0.4009, -0.0014, 0.8217], ["O", "4e", 0.0578, 0.1981, 0.2908], ["O", "4e", 0.1386, 0.6808, 0.5363], ["O", "4e", 0.4573, 0.1853, 0.1266]], "relaxed_in": "r²SCAN+rVV10", "starting_structure": "a calculated one from the Materials Project"}, "ground_state": {"method": "r²SCAN+rVV10", "program": "dft", "energy_above_hull_meV_per_atom": 38, "magnetic_order": "none"}, "notes_on_the_results": {"notes": ["Without the coupling, neither edge is a threefold level that lies clear of the other bands, so no split-off energy is given."]}, "run_times": {"this_property": ["r²SCAN single point, 2 runs (22 atoms): 8 s (24 k-points) and 29 s (100 k-points) on 4 vCPUs.", "r²SCAN single point with band energies, 2 runs (22 atoms, 24 k-points): 26 s (bands at 48 k-points) and 33 s (bands at 72 k-points) on 4 vCPUs (Intel Xeon 6975P-C).", "r²SCAN single point with band energies (22 atoms, 24 k-points, bands at 15 k-points): 3 s on one H100 GPU.", "r²SCAN+SOC single point with band energies (22 atoms, 24 k-points, with a search for the band edges over many further k-points): 23 s on 16 vCPUs (AMD EPYC).", "Together these used 13 vCPU-minutes and 3 s of an H100."]}}